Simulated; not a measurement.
{"material": "A free film of tetragonal (P4₂/nmc) HfO2 with (001) faces, 6 layers of cations thick, at its crystal's own lattice, with 1 × (O replaced by 2 Cl) on each face of the cell", "series": ["A free film of tetragonal (P4₂/nmc) HfO2 with (001) faces, 6 layers of cations thick, at its crystal's own lattice, with both faces ended alike. What changes is the ending.", "A free film of HfO2 with faces that come from the fluorite cube's {100}, 6 layers of cations thick, at its crystal's own lattice, with 1 × (O replaced by 2 Cl) on each face of the cell. What changes is the phase and its face.", "A free film of a compound in the phase tetragonal (P4₂/nmc) with (001) faces, 6 layers of cations thick, at its crystal's own lattice, with 1 × (O replaced by 2 Cl) on each face of the cell. What changes is the compound."], "method": "Plane-wave PAW DFT in VASP 6.6.1, with static nuclei and a 600 eV cutoff, on a neutral periodic film of Hf12O22Cl4 with 14 Å of vacuum and a dipole correction. It was cut from the crystal's r²SCAN+rVV10 structure (indexed on a cell of 3.565, 3.565 and 5.157 Å at 90.0°, 90.0° and 90.0°), with a face of 5.042 × 5.042 Å at 90.0°. Energies are on a 2×2 k-mesh that is shifted off Γ. Levels are on a 2×2 one with Γ, which can miss a band's edge, and so are HSE06's energies, as differences from r²SCAN+rVV10's. One-shot HSE06 is HSE06's energy and levels on r²SCAN+rVV10's orbitals, without self-consistency. There is no vibrational energy, substrate or electrode. The learned potential PET-MAD, with an electrostatic term of ours, relaxed 429 arrangements of a face on 1 cut of the crystal, with the inside held, and then 64 whole films. It also relaxed 2 starts made from the forms that like films take at another thickness or strain, in a smaller cell or in a like compound. This film comes from such a start. With steps from PET-MAD, r²SCAN+rVV10 relaxed 8 structures, and this is the lowest that keeps the phase. The others ended +0.00, -1.30, -1.41, -1.56, -1.82, -2.09 and -2.82 eV from it. One that only DFT keeps may have little or no barrier against leaving its phase. No larger cell was searched, and no other phase unless this film or a like one fell into it. Every atom was free, with no symmetry. The other functionals' values are single points on that structure and on its crystal's. By our own marks, a film keeps its phase if at most a twentieth of its middle layers' bonds break, as few are new, and as vectors they lie within 0.3 Å of the crystal's on average, and keep 40% of the differences between their lengths. A bond that moves by over 1.2 Å counts as broken.", "known_errors": ["We have no measured energy for this sort of ending.", "The crystals' ionisation energies in HSE06, one-shot or self-consistent, against 9 from photoemission on oxides and GaN: 7% off on average (our mark is 10%), and 3 are too large in size; the changes between them are 71% off (mark 50%), and 24 of 27 go the right way. This missed our marks.", "A search with twice the effort, from another seed, found a lower form, by over 0.02 J/m², in 3 of 34 films with an ending or moved ions that keep their phase. The largest gain was 0.09 J/m², or 8% of their mean surface energy.", "The records give the forms so found, but a film with no such start may have missed as much.", "In PBEsol, Quantum ESPRESSO's energies for each area differ from VASP's by 1.1% on average, in 82 of our bare films.", "On average over the 348 of our bare HfO2 films that had both, one-shot HSE06 differs from self-consistent HSE06 by 0.3% in the energy for each area, +0.05 eV (+0.6%) in the ionisation energy and +0.13 eV (+2.5%) in the gap.", "Another code, our DFT code, with its own PAW files, puts the polar, antipolar and tetragonal crystals' r²SCAN+rVV10 energies over the monoclinic's within 2.1 meV per cation of VASP's, and within 3.5%."], "doubts": ["Some of these results are doubtful; see the notes after them."], "thickness_at_the_crystal's_density_nm": 1.55, "r²SCAN+rVV10_phase": "Of the 48 bonds that its middle has as cut, it has broken 2, and it has made 0 new. As vectors they lie 0.21 Å from the crystal's, and have 81% of the differences between their lengths. The coordination there is 7.1. So it keeps its phase. It is only metastable, as another film that was found lies 2.82 eV a cell (235 meV per cation) lower in r²SCAN+rVV10, at the same lattice. Of the 48 bonds that that one's middle has as cut, it has broken 6, and it has made 0 new. As vectors they lie 0.77 Å from the crystal's, and have 177% of the differences between their lengths. The coordination there is 6.7. So it has left its phase, as it was cut. Of the compound's crystals that we calculated, each turned and strained to fit, the nearest to its middle is monoclinic (P2₁/c), with the atoms a root-mean-square 0.12 Å off, and the next is polar orthorhombic (Pca2₁), at 0.39 Å.", "energies": {"about": "The film's energy over that of its crystal and the gases, for the area of its two faces, so it's their mean. The cell takes up 4 HCl and gives off 2 H2O, as free molecules at 0 K.", "surface_energy_J_per_m2": {"r²SCAN+rVV10": 1.545, "r²SCAN": 1.461, "PBEsol": 1.287, "LDA": 1.252, "one-shot HSE06": 1.368, "HSE06": 1.36, "spread_as_percent_of_the_main_value": 19}, "the_compound's_usual_phase": "monoclinic (P2₁/c)", "the_film's_energy_over_that_phase's_crystal_and_the_gases_meV_per_cation": {"r²SCAN+rVV10": 536.4, "r²SCAN": 534.0, "PBEsol": 475.3, "LDA": 445.7, "one-shot HSE06": 517.2, "HSE06": 514.3}, "its_own_crystal's_part_of_that_meV_per_cation": {"r²SCAN+rVV10": 127.8, "r²SCAN": 147.5, "PBEsol": 134.8, "LDA": 114.6, "one-shot HSE06": 155.5, "HSE06": 154.7}, "coverage": "3.93 × (O replaced by 2 Cl) per nm²", "energy_of_the_change_from_the_bare_film_eV": {"for": "each (O replaced by 2 Cl)", "r²SCAN+rVV10": -0.364, "r²SCAN": -0.038, "PBEsol": -0.248, "LDA": -0.787, "one-shot HSE06": 0.055, "HSE06": 0.049, "methods_agree_on_the_sign": "no"}}, "r²SCAN+rVV10_stress": {"about": "The film's stress beyond its crystal's, as the mean of its two faces. It's positive where a face would shrink, and x is along the cell's first axis.", "surface_stress_N_per_m": {"xx": -5.66, "yy": -6.03, "xy": 0.89}}, "levels_eV": {"the_top's_vacuum_over_the_bottom's": {"r²SCAN+rVV10": 0.0, "r²SCAN": 0.0, "PBEsol": 0.0, "LDA": 0.0, "HSE06": 0.0}, "about_the_edges": "Against the vacuum beside each face. The film's own edges are its last filled and first empty levels, wherever in the film they lie. The crystal's edges are those of the bulk, placed by the mean potential at the middle layers' cations, so they leave out surface states and confinement.", "the_film's_own_edges": {"r²SCAN+rVV10": {"top": {"ionisation_energy": 7.88, "electron_affinity": 4.32}, "bottom": {"ionisation_energy": 7.88, "electron_affinity": 4.32}, "gap": 3.55}, "one-shot HSE06": {"top": {"ionisation_energy": 8.53, "electron_affinity": 3.9}, "bottom": {"ionisation_energy": 8.53, "electron_affinity": 3.91}, "gap": 4.63}, "HSE06": {"top": {"ionisation_energy": 8.51, "electron_affinity": 4.0}, "bottom": {"ionisation_energy": 8.51, "electron_affinity": 4.0}, "gap": 4.51}}, "the_crystal's_edges": {"r²SCAN+rVV10": {"top": {"ionisation_energy": 9.25, "electron_affinity": 4.08}, "bottom": {"ionisation_energy": 9.25, "electron_affinity": 4.08}, "gap": 5.17}, "one-shot HSE06": {"top": {"ionisation_energy": 9.96, "electron_affinity": 3.61}, "bottom": {"ionisation_energy": 9.97, "electron_affinity": 3.62}, "gap": 6.35}, "HSE06": {"top": {"ionisation_energy": 10.0, "electron_affinity": 3.75}, "bottom": {"ionisation_energy": 10.01, "electron_affinity": 3.76}, "gap": 6.25}}, "change_in_the_crystal's_ionisation_energy_from_the_bare_film_as_the_faces'_mean": {"r²SCAN+rVV10": 0.94, "one-shot HSE06": 0.94, "HSE06": 0.96, "methods_agree_on_the_sign": "yes"}}, "r²SCAN+rVV10_structure": {"about": "Coordinations are Hoppe's effective ones, with their weighted bond lengths. An anion's charge is Bader's, with its hydrogens'. A face's anions are those down to 1.2 Å under its outer layer of cations.", "space_group_within_0.05_A": "Pc", "its_cut_leaves_two_like_faces": true, "the_crystal": {"coordination": 6.8, "bond_A": 2.143, "bader_charge_e": 2.67, "anions": ["8 O on 4 cations at 2.21 Å, -1.33 e"]}, "layers_of_cations_from_the_top": {"coordination": [6.0, 7.1, 7.1, 7.1, 7.1, 6.0], "bond_A": [2.181, 2.146, 2.154, 2.154, 2.146, 2.181], "bader_charge_e": [2.55, 2.67, 2.68, 2.68, 2.67, 2.55]}, "spacings_between_them_A": [2.473, 2.59, 2.552, 2.59, 2.472], "their_changes_from_the_crystal's_percent": [-4.1, 0.5, -1.0, 0.5, -4.1], "each_face's_anions_and_any_foreign_ones_inside": {"top": ["2 Cl on 2 cations at 2.61 Å, -0.64 e", "1 O on 2 cations at 1.88 Å, -1.13 e", "3 O on 4 cations at 2.19 Å, -1.35 e"], "bottom": ["2 Cl on 2 cations at 2.61 Å, -0.64 e", "1 O on 2 cations at 1.88 Å, -1.13 e", "3 O on 4 cations at 2.19 Å, -1.35 e"]}, "cell_A": [[5.042, 0.0, 0.0], [0.0, 5.042, 0.0], [0.0, 0.0, 30.4]], "fractional_positions": {"Cl": "0.2423 0.3025 0.7705; 0.8030 0.7427 0.7703; 0.8031 0.2424 0.2297; 0.2421 0.8025 0.2295", "O": "0.3247 0.8250 0.7348; 0.2505 0.2693 0.6736; 0.7678 0.7496 0.6733; 0.7533 0.2527 0.6692; 0.2546 0.7545 0.6563; 0.2351 0.1996 0.5916; 0.7107 0.7485 0.5904; 0.7433 0.2517 0.5804; 0.1924 0.6885 0.5729; 0.2285 0.2526 0.5078; 0.7324 0.7252 0.5052; 0.7324 0.2252 0.4948; 0.2284 0.7525 0.4922; 0.1921 0.1881 0.4271; 0.7430 0.7517 0.4196; 0.7105 0.2486 0.4096; 0.2347 0.6990 0.4084; 0.2544 0.2544 0.3437; 0.7531 0.7525 0.3308; 0.7677 0.2494 0.3267; 0.2503 0.7693 0.3264; 0.3249 0.3252 0.2652", "Hf": "0.4886 0.5296 0.7087; 0.0296 0.9881 0.7083; 0.5184 0.0188 0.6298; 0.9949 0.4944 0.6246; 0.4880 0.4867 0.5424; 0.9865 0.9852 0.5416; 0.9864 0.4852 0.4584; 0.4880 0.9868 0.4577; 0.9947 0.9942 0.3755; 0.5182 0.5187 0.3702; 0.0295 0.4879 0.2917; 0.4885 0.0295 0.2913"}}, "notes_on_the_results": {"doubts": ["Any faces with which it leaves its phase are passed over, so its faces needn't be those that it has at other thicknesses.", "The bare film that its change counts from is only metastable, 0.19 J/m² over one that has left the phase, in r²SCAN+rVV10.", "No barrier towards the lower film was calculated, so this one may only rest on a shoulder on the way there."]}, "run_times": ["a crystal's r²SCAN+rVV10 relaxation in VASP, with steps from PET-MAD, 6 runs (12 atoms): 264 to 519 s each on 8 vCPUs (AMD EPYC).", "a search of the faces with the learned potential PET-MAD, 5 runs (36 to 38 atoms): 180 to 396 s each on 16 vCPUs (AMD EPYC, Intel Xeon).", "a film's r²SCAN+rVV10 relaxation in VASP, with steps from PET-MAD, 12 runs (36 to 38 atoms): 481 to 2,212 s each on 16 vCPUs (AMD EPYC, Intel Xeon).", "relaxations with the learned potential PET-MAD, 4 runs (36 to 38 atoms): 40 to 55 s each on 8 vCPUs (AMD EPYC, Intel Xeon).", "a film's single points in VASP, in r²SCAN+rVV10, r²SCAN, PBEsol and the LDA, with Bader's charges by critic2, 2 runs (36 to 38 atoms): 533 to 624 s each on 16 vCPUs (AMD EPYC).", "a film's one-shot HSE06 single point in VASP, after one in r²SCAN+rVV10, 2 runs (36 to 38 atoms): 317 to 544 s each on 16 vCPUs (AMD EPYC).", "a film's HSE06 single point in VASP, after one in r²SCAN+rVV10, 2 runs (36 to 38 atoms): 1,336 to 2,081 s each on 32 vCPUs (AMD EPYC, Intel Xeon).", "a crystal's single points in VASP, in r²SCAN+rVV10, r²SCAN, PBEsol and the LDA, with Bader's charges by critic2, 2 runs (12 atoms): 239 to 288 s each on 8 vCPUs (AMD EPYC).", "a crystal's one-shot HSE06 single point in VASP, after one in r²SCAN+rVV10, 3 runs (12 atoms): 135 to 173 s each on 8 vCPUs (AMD EPYC).", "a crystal's HSE06 single point in VASP, after one in r²SCAN+rVV10 (12 atoms): 555 s on 16 vCPUs (AMD EPYC).", "a crystal's HSE06 single point in VASP, after one in r²SCAN+rVV10, 2 runs (12 atoms): 583 to 947 s each on 32 vCPUs (AMD EPYC).", "a crystal's r²SCAN+rVV10 relaxation in VASP, with steps from PET-MAD, 3 runs (12 to 24 atoms): 415 to 482 s each on 16 vCPUs (AMD EPYC).", "a crystal's single points in VASP, in r²SCAN+rVV10, r²SCAN, PBEsol and the LDA, with Bader's charges by critic2 (12 atoms): 176 s on 16 vCPUs (AMD EPYC).", "a molecule's r²SCAN+rVV10 relaxation in VASP, and its single points in the other functionals, 2 runs (2 to 3 atoms): 239 to 457 s each on 16 vCPUs (AMD EPYC)."]}